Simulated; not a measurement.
{"formula": "NaTl2VCl6", "space_group": "C2/m", "property": "magnetic ordering temperature, exchange couplings and magnons", "method": {"name": "r²SCAN+U+rVV10 (U = 1 eV on V) fit to collinear orders' energies, with a classical Monte Carlo", "program": "The DFT code and UppASD 6.0.2", "known_error": "On oxides and fluorides with a U it was mostly too low, and came within a quarter of the measured ordering temperature for 7 of 9 in our first test but only 1 of 11 in a second, where it gave 0.1 to 2 times the measured one, and it was far too high for a ferromagnetic iodide."}, "notes": ["The couplings are from the energies of collinear orders, with the relaxed crystal held. 10 runs were made, in cells of up to 40 atoms. The k-meshes have 8 to 24 points.", "The Curie–Weiss temperature is much rougher than an ordering temperature, and can have the wrong sign where couplings compete.", "A coupling's neighbours are the number of such pairs that an atom of its first site has, on average.", "With the same couplings, quantum spins S would have mean-field and Curie–Weiss temperatures (S + 1)/S times as large as these classical ones.", "With a U the couplings and magnons may still be too strong. Classical spins order too low, which can hide that in the temperature.", "The values leave out spin–orbit coupling.", "The remaining notes are on the crystal's structure and ground state.", "In our tests on five chlorides and bromides, the gap in r²SCAN with a U was up to 1.5 eV too narrow.", "r²SCAN+U+rVV10 can choose the wrong magnetic order, or give one to a crystal that really has none.", "With a U, an order of the d orbitals can distort a crystal far more than it really does."], "caution": "Some of these results are doubtful; see the notes after them.", "values": {"neel_temperature_K": 2.2, "mean_field_temperature_K": 4.0, "curie_weiss_temperature_K": -5.8, "model_keeps_the_order": true, "magnon_bandwidth_meV": 1.3, "fastest_magnon_speed_km_per_s": 0.95, "mean_spins_with_what_they_induce_μB": {"V": 2.0}, "chief_couplings": [{"pair": "V–V", "distance_Å": 6.53, "neighbours": 2, "spins": "opposed", "J_meV": -0.21}, {"pair": "V–V", "distance_Å": 6.88, "neighbours": 2, "spins": "parallel", "J_meV": -0.12}, {"pair": "V–V", "distance_Å": 6.91, "neighbours": 4, "spins": "opposed", "J_meV": -0.21}]}, "structure": {"cell": {"a": 11.993, "b": 6.884, "c": 6.526, "beta": 90.65}, "sites": [["Na", "2a", 0, 0, 0], ["Tl", "4i", 0.3326, 0, 0.6712], ["V", "2c", 0, 0, 0.5], ["Cl", "4i", 0.1633, 0, 0.2893], ["Cl", "8j", 0.0813, 0.2453, 0.7127]], "relaxed_in": "r²SCAN+U+rVV10 (U = 1 eV on V)", "starting_structure": "a calculated one, made by putting other elements into a structure from the Materials Project or the Crystallography Open Database and relaxing it with the learned potential PET-OMat"}, "ground_state": {"method": "r²SCAN+U+rVV10", "program": "dft", "energy_above_hull_meV_per_atom": 19, "magnetic_order": "antiferromagnetic"}, "notes_on_the_results": {"notes": ["They are fitted to E = −Σ J e·e over pairs of unit vectors, so a positive J favours parallel spins. There are 3 couplings, out to 6.9 Å, which take in those of longer bonds. The fit misses the energies by 0.01 meV per spin, where those energies span 1.3 meV per spin.", "All of one atom's couplings add up to: V +1.04 meV. In such a sum each counts as positive where it favours this order. In the model, parallel spins lie 1.3 meV per spin above this order, with the structure held.", "Cooled in UppASD, the model ends in a spiral or canted state, under 0.01 meV per spin below this order. That gain is only 0.3% of the cooled state's energy. In that state the V–V pairs at 6.88 Å that are parallel in this order have a mean cosine of +0.77, and the V–V pairs at 6.91 Å that are opposed in this order have a mean cosine of −0.94. That is so near to this order that it counts as the same.", "The magnons are from linear spin-wave theory without anisotropy. The long waves' speed in the slowest direction couldn't be settled.", "The remaining notes are on the crystal's structure and ground state.", "The crystal's relaxation began in space group P-3m1 with 10 atoms in the primitive cell, and didn't keep that symmetry.", "The crystal lies 19 meV per atom above another structure of this formula, one from Alexandria in space group R-3."]}, "run_times": {"this_property": ["r²SCAN+U+rVV10 single point, 10 runs (spin-polarised): from 15 s (20 atoms, 24 k-points) to 66 s (40 atoms, 12 k-points) on 16 vCPUs (Intel Xeon), summing to 5.3 min.", "UppASD, classical Heisenberg Monte Carlo temperature scan with the model's ground state and spin waves (2 spins and 8 couplings per cell, supercells of some thousands of spins): 79 s on 16 vCPUs (Intel Xeon).", "Together these used 1.8 vCPU-hours."]}}